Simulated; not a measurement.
{"formula": "Ni2IrZn3", "space_group": "P-3m1", "property": "electric field gradients and quadrupole couplings", "method": {"name": "r²SCAN", "program": "our DFT code", "known_error": "These runs use's own PAW data, which differ from the ground state's."}, "notes": ["The gradients are for atoms at rest. Vzz is the tensor's principal value of largest size. A coupling is the size of eQVzz/h, for the isotope's tabulated quadrupole moment Q (Stone, IAEA, INDC(NDS)-0833, 2021). A site's number counts its element's sites in the structure's order.", "Spin–orbit coupling is left out, which can move the gradients at and beside Ir. In our tests it moved some heavy elements' by next to nothing, and Bi's in Bi₂Se₃ by over half."], "caution": "Some of these results are doubtful; see the notes after them.", "values": {"sites": {"Ni1": {"Vzz_1e21_V_per_m2": null}, "Ni2": {"Vzz_1e21_V_per_m2": -0.06, "asymmetry": 0.0, "isotope": "61Ni", "quadrupole_coupling_size_MHz": 0.235, "highest_NQR_line_MHz": 0.117}, "Ni3": {"Vzz_1e21_V_per_m2": null}, "Ir": {"Vzz_1e21_V_per_m2": -1.63, "asymmetry": 0.0, "Vzz_axis": "along c (towards a neighbouring Zn)", "isotope": "191Ir", "quadrupole_coupling_size_MHz": 32.2, "highest_NQR_line_MHz": 16.1}, "Zn1": {"Vzz_1e21_V_per_m2": 2.26, "asymmetry": 0.0, "isotope": "67Zn", "quadrupole_coupling_size_MHz": 6.67, "highest_NQR_line_MHz": 2.0}, "Zn2": {"Vzz_1e21_V_per_m2": 0.31, "asymmetry": 0.0, "isotope": "67Zn", "quadrupole_coupling_size_MHz": 0.905, "highest_NQR_line_MHz": 0.272}, "Zn3": {"Vzz_1e21_V_per_m2": -2.55, "asymmetry": 0.0, "isotope": "67Zn", "quadrupole_coupling_size_MHz": 7.53, "highest_NQR_line_MHz": 2.26}}}, "structure": {"cell": {"a": 4.116, "c": 10.083}, "sites": [["Ni", "1a", 0, 0, 0], ["Ni", "1b", 0, 0, 0.5], ["Ni", "2d", "1/3", "2/3", 0.1647], ["Ir", "2d", "1/3", "2/3", 0.671], ["Zn", "2c", 0, 0, 0.2432], ["Zn", "2d", "1/3", "2/3", 0.4177], ["Zn", "2d", "1/3", "2/3", 0.9225]], "relaxed_in": "r²SCAN", "starting_structure": "a calculated one from the Alexandria database"}, "ground_state": {"method": "r²SCAN", "program": "our DFT code", "energy_above_hull_meV_per_atom": 9, "magnetic_order": "none"}, "notes_on_the_results": {"notes": ["In 10²¹ V/m², Vzz comes out as +0.01 (asymmetry 0.00) at Ni1 and +0.45 (asymmetry 0.00) at Ni3. That isn't given as a value, since it changes much with the k-points.", "At Ir, a coarser mesh of k-points changes the gradient by 19%.", "By Löwdin's projections in our DFT code, Ir's d orbitals hold 8.61 electrons, and dxy + dx²−y² − (dxz + dyz)/2 − dz² is +0.01, with z along the axis of Vzz. These counts move charge from anions to cations, so they compare only between sites with like neighbours, and to about 0.03 electron. A positive imbalance makes Vzz more positive, but uneven p orbitals, which aren't counted, often outweigh it.", "The gradient at Ir is less sure than the known error says.", "The gradient at Ni2 is less sure than the known error says. In our repeats of gradients over 0.3 × 10²¹ V/m² that passed our other checks, our DFT code's and VASP's sizes differed by over a quarter at 17 of 48 sites of Ni, against 4% of the sites of most other elements.", "At Ni2, Zn1, Zn2 and Zn3, a coarser mesh of k-points may change the gradient by up to a quarter, or by 0.04 × 10²¹ V/m² where it is small."]}, "run_times": {"this_property": ["Our DFT code, r²SCAN single point with electric field gradients (12 atoms, 1,701 k-points): 1.7 min on 4 vCPUs (Intel Xeon).", "Our DFT code, r²SCAN single point with electric field gradients on a coarser k-mesh as a check (12 atoms, 576 k-points): 45 s on 4 vCPUs (Intel Xeon).", "Our DFT code, r²SCAN single point (12 atoms, 576 k-points): 40 s on 4 vCPUs (AMD EPYC).", "Together these used 13 vCPU-minutes."]}}